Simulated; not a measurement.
{"formula": "ErNi2B2C", "space_group": "I4/mmm", "property": "optical response and colour of a metal", "method": {"name": "r²SCAN", "program": "our DFT code", "known_error": "In our tests on 21 metals, its reflectance near 633 nm missed the measured one by 4 percentage points in the median, but by 19 to 28 in copper, TiN and AuAl₂, and in an earlier test by 38 in VN."}, "notes": ["The spectrum is that of independent particles, without local fields or spin–orbit coupling. The free electrons' damping isn't calculated, but taken as 0.1 eV. The transitions between bands are smeared by 0.1 eV, and their lifetimes, which would smooth peaks and dips, are left out.", "A reflectance is a flat surface's at normal incidence, and the colour is that of its mirror reflection in daylight. They and ε are means over polarisations. The film is free-standing and has that mean ε, and the sunlight is AM1.5G. The sphere is far smaller than the wavelength, and a value for a range is a mean over photon energy. The dip is the lowest clear local minimum from 390 to 750 nm, and its place is only rough.", "The 4f electrons of Er are held in the core, so every transition from or to them is missing.", "The lowest plasmon is taken as the first energy at which ε₁ rises through zero with an ε₂ under 2, or under 5 if that zero is sharp. The strongest peak of energy loss can lie far higher. Over 8 eV ε₁ often grazes zero, so the plasmon can be many eV wide, and another zero could have counted. Its energy hasn't been tested against measurement.", "The remaining notes are on the crystal's structure and ground state.", "Er is calculated as trivalent, with its 4f electrons held in the core, so their moment and levels are left out. Its PAW file is pslibrary's, regenerated with an added f projector that was set by agreement with VASP."], "structure": {"cell": {"a": 3.481, "c": 10.459}, "sites": [["Er", "2a", 0, 0, 0], ["Ni", "4d", 0, 0.5, 0.25], ["B", "4e", 0, 0, 0.3577], ["C", "2b", 0, 0, 0.5]], "relaxed_in": "r²SCAN", "starting_structure": "a calculated one from the Materials Project"}, "values": {"unscreened_plasma_energy_of_free_electrons_eV": 4.76, "least_unscreened_plasma_energy_over_polarisations_eV": 4.54, "polarisation_of_plasmon_and_onset": "none, as they are those of the mean ε", "lowest_plasmon_eV": 19.55, "interband_onset_eV": null, "reflectance_percent": {"450 nm": 51, "550 nm": 49, "633 nm": 53, "650 nm": 53}, "permittivity_at_633_nm": {"ε1": 1.4, "ε2": 18}, "dip_in_reflectance": {"wavelength_nm": 500, "reflectance_percent": 47}, "interband_ε2": {"0.5 eV": 14, "0.75 eV": 19, "1 eV": 23, "1.25 eV": 19, "1.5 eV": 18, "2 eV": 17, "3 eV": 13, "5 eV": 5.5}, "colour_CIELAB": {"L*": 76, "a*": 4, "b*": -1, "C*": 4}, "sunlight_absorbed_by_an_opaque_piece_percent": 45, "daylight_through_a_10_nm_film_percent": 26, "width_of_hyperbolic_range_eV": 0.0, "absorption_of_a_small_sphere_in_water_um2_per_um3": {"400 to 700 nm": 17, "700 to 1350 nm": 6.5}, "mean_interband_ε2_from_800_to_2500_nm": 19}, "ground_state": {"method": "r²SCAN", "program": "our DFT code", "energy_above_hull_meV_per_atom": 0, "magnetic_order_without_4f_moments": "none"}, "notes_on_the_results": {"notes": ["The free electrons' plasma energy is 4.76 eV (4.9 across c and 4.5 along c). The mean ε₁ first rises through zero at 1.31 eV, but with an ε₂ of 19 that is too damped to count as a plasmon. The lowest zero that is sharp, or has little loss, is the plasmon at 19.55 eV.", "Up to 8 eV, the mean ε₂ of the transitions between bands has a local peak of 24 at 0.9 eV. It is already over 1 at 0.3 eV, the lowest energy that is looked at, so no onset is given. A clear window, in which it stays under 1 just above the plasmon, is looked for only where the plasmon lies under 5 eV.", "At 633 nm, by axis, ε is −3.0 + 14i across c and 10 + 26i along c.", "The absorption of a small sphere of it in water has no strong, clear peak between 0.5 and 5 eV, but rises to 55 μm² per μm³ by 5 eV. The sphere's plasmon needs ε₁ near −3.5 and a small ε₂.", "From 3.52 eV to 5.06 eV, ε₁ is negative for one polarisation and positive for another, and that is the widest of several such stretches. But to count as hyperbolic it has to be larger in size than ε₂ in both, and no such range is 0.05 eV wide. Within that stretch it comes nearest at 4.46 eV, where ε is 1.5 + 5.9i across c and −1.4 + 5.1i along c."]}, "run_times": {"this_property": ["Our DFT code, r²SCAN single point with independent-particle optics (6 atoms, 972 k-points, 37 empty bands): 12 min on 4 vCPUs (AMD EPYC)."]}}